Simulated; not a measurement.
{"layers_of": "N", "formula": "N", "series": "Only the coverage changes.", "face": "Ir(100)", "about": "Part of a network of reactions for the thermal atomic layer deposition of Ir on itself. The slab was cut from the crystal at rev-vdW-DF2's lattice (a = 3.859 Å), and is 7.7 Å thick, with its lowest 60% of atoms held. In rev-vdW-DF2 its surface energy is 22% above that of the lowest face that was tried, (111). In rev-vdW-DF2's tests of this slab with Cl, CO and an adatom, a finer k-mesh than the energies' moved an energy of adsorption by up to 0.009 eV (0.5%), a wider cell (where the site was the same) by 0.02 eV (0.9%), and more held layers by 0.06 eV (3.3%), where the percentages are of those energies' mean size. This face is as it was cut. A real clean Ir(100) takes on a denser, nearly hexagonal top layer, which many adsorbates undo, and which wasn't calculated.", "method": "Plane-wave PAW DFT in our DFT code. rev-vdW-DF2 made the structures and vibrations, from starts that learned potentials proposed, and r²SCAN+rVV10, optB88-vdW and RPBE are single points on those structures. optB88-vdW is close kin to rev-vdW-DF2, so their agreement shows little. RPBE has no dispersion, so it binds large fragments too weakly, to the slab and to each other. A star marks what is adsorbed. Energies are electronic, with no zero-point energy unless they say so. PET-MAD ran with D3 dispersion. The slab is Ir80, with its lowest 48 atoms held, in a cell of 1.19 nm² by 22.5 Å, with a dipole correction. Its k-mesh is 2×2 shifted for structures and 3×3 shifted for energies, which are extrapolated from a Gaussian smearing of 0.2 eV. Each energy had a search for lower electronic states. rev-vdW-DF2's also tested for a magnet, and the other methods have spin only where it found one. Each layer is the lowest that was found with every copy whole and touching the slab, and with no atom of the slab over about 1.8 Å from its site. It has to repeat with the cell, so an order that doesn't fit is missed. Copies may not come within bonding distance, of about 1.25 single bonds, except by metal, Si or B atoms, or as bare P. Nothing here tests a layer against breaking up, or against a compound of the film.", "known_errors": ["Against 9 binding energies of H, O and small molecules on Ru, Rh and Ir, derived from measurements, the mean absolute error was 0.33 eV (29% of the mean size) in rev-vdW-DF2, 0.49 (43%) in r²SCAN+rVV10, 0.33 (29%) in optB88-vdW and 0.29 (25%) in RPBE. In rev-vdW-DF2, all of them were too strong. RPBE's error is mostly that of NH₃ and two alkanes, which it binds too weakly or not at all. In rev-vdW-DF2, 7 differences between them of over 0.2 eV (0.61 on average) were 25% off, and 100% had the right sign. So rev-vdW-DF2 missed our pass mark (0.2 eV and 25%, with differences under 50% off and 85% right in sign). Trends between faces are barely tested. No measured case had a halogen, a precursor or a large ligand, or was on Mo or a compound.", "Against the 7 densest layers seen in vacuum on Ru and Rh, the mean absolute error was 0.10 of a layer (17% of the mean size) in rev-vdW-DF2, 0.14 (23%) in r²SCAN+rVV10, 0.10 (17%) in optB88-vdW and 0.08 (14%) in RPBE. Ours end where one more molecule binds by under 30 kT, partly at assumed temperatures, and Cl's and Br's were 56% and 31% too dense in rev-vdW-DF2, though slow sticking may limit the measured ones. Against 2 measured falls of binding with coverage on Ru, the mean absolute error was 0.18 eV (41% of the mean size) in rev-vdW-DF2, 0.15 (34%) in r²SCAN+rVV10, 0.18 (40%) in optB88-vdW and 0.07 (16%) in RPBE. So rev-vdW-DF2 met our pass mark (20% in the layers, and 0.2 eV and 50% in the falls). No measured case was of a large ligand, or on Mo or a compound.", "For 42 random fragments and faces, a search twice as long from another seed differed by 0.010 eV a copy on average over 216 counts (4% of their mean change with coverage), and 0.24 at worst, where no atom of the slab had moved by over 0.8 Å. Where one had, it was 0.037 eV a copy on average over 69 counts (11% of their mean change with coverage), and 0.23 at worst.", "In 54 random cases with no spin in the narrower cells, VASP's r²SCAN+rVV10 gave the changes in a copy's mean energy with coverage within 0.011 eV of this program's on average (2.4% of their mean size), and 0.05 eV at worst."], "search": "At each count the learned potential PET-MAD began 64 to 80 relaxations, of ordered and random arrangements and of changes to the lowest. Another learned potential also ranked the lowest, with short anneals. DFT relaxed up to 4 of each count, and a lower one may exist.", "reaction": "½ N2(g) → N*", "how_to_read": "A further copy's energy is the mean for those added since the row before. Structures have z from the clean slab's highest atom. Only the last listed copy vibrates, with everything else still, and it needn't be a typical one.", "clean_face_in_rev-vdW-DF2": {"sides_Å": [[10.91, 0.0], [0.0, 10.91]], "repeats_of_its_smallest_cell": 16, "work_function_eV": 5.81, "highest_atoms_Å": "Ir 1.36 1.36 -1.82; Ir 1.36 4.09 -1.82; Ir 1.36 6.82 -1.82; Ir 1.36 9.55 -1.82; Ir 4.09 1.36 -1.82; Ir 4.09 4.09 -1.82; Ir 4.09 6.82 -1.82; Ir 4.09 9.55 -1.82; Ir 6.82 1.36 -1.82; Ir 6.82 4.09 -1.82; Ir 6.82 6.82 -1.82; Ir 6.82 9.55 -1.82; Ir 9.55 1.36 -1.82; Ir 9.55 4.09 -1.82; Ir 9.55 6.82 -1.82; Ir 9.55 9.55 -1.82; Ir 0.00 0.00 0.00; Ir 0.00 2.73 0.00; Ir 0.00 5.46 0.00; Ir 0.00 8.19 0.00; Ir 2.73 0.00 0.00; Ir 2.73 2.73 0.00; Ir 2.73 5.46 0.00; Ir 2.73 8.19 0.00; Ir 5.46 0.00 0.00; Ir 5.46 2.73 0.00; Ir 5.46 5.46 0.00; Ir 5.46 8.19 0.00; Ir 8.19 0.00 0.00; Ir 8.19 2.73 0.00; Ir 8.18 5.46 0.00; Ir 8.19 8.19 0.00"}, "layers": [{"copies": 1, "per_nm²": 0.8, "each_further_copy_eV": {"rev-vdW-DF2": -0.2, "r²SCAN+rVV10": -0.28, "optB88-vdW": -0.12, "RPBE": 0.23, "range": "0.51 eV, 246% of their mean size (0.16 eV without RPBE)", "signs": "differ, but only by RPBE's"}, "in_rev-vdW-DF2": {"copies_by_their_bonds": {"N to 4 Ir": 1}, "bonds_to_the_slab_Å": {"N–Ir": "2.09 to 2.10"}, "mean_bader_charge_e": -0.81, "work_function_eV": 5.82, "largest_move_of_a_slab_atom_Å": 0.08, "the_last_copy's_wavenumbers_cm-1": "244 249 412", "structure_Å": "N 9.55 1.36 0.93"}}, {"copies": 4, "per_nm²": 3.4, "each_further_copy_eV": {"rev-vdW-DF2": -0.19, "r²SCAN+rVV10": -0.26, "optB88-vdW": -0.1, "RPBE": 0.25, "range": "0.51 eV, 255% of their mean size (0.16 eV without RPBE)", "signs": "differ, but only by RPBE's"}, "mean_of_all_copies_eV": {"rev-vdW-DF2": -0.19, "r²SCAN+rVV10": -0.26, "optB88-vdW": -0.11, "RPBE": 0.25}, "in_rev-vdW-DF2": {"copies_by_their_bonds": {"N to 4 Ir": 4}, "bonds_to_the_slab_Å": {"N–Ir": "2.09 to 2.10"}, "to_the_nearest_other_copy_Å": "5.45 to 5.46", "mean_bader_charge_e": -0.81, "work_function_eV": 5.78, "largest_move_of_a_slab_atom_Å": 0.08, "the_last_copy's_wavenumbers_cm-1": "264 266 408", "structure_Å": "N 6.82 4.09 0.91; N 1.36 4.09 0.91; N 1.36 9.55 0.91; N 6.82 9.55 0.91"}}, {"copies": 6, "per_nm²": 5.0, "each_further_copy_eV": {"rev-vdW-DF2": -0.33, "r²SCAN+rVV10": -0.41, "optB88-vdW": -0.35, "RPBE": 0.0, "range": "0.41 eV, 150% of their mean size (0.08 eV without RPBE)", "signs": "too near zero to tell"}, "mean_of_all_copies_eV": {"rev-vdW-DF2": -0.24, "r²SCAN+rVV10": -0.31, "optB88-vdW": -0.19, "RPBE": 0.16}, "in_rev-vdW-DF2": {"copies_by_their_bonds": {"N to 3 Ir": 6}, "bonds_to_the_slab_Å": {"N–Ir": "1.94 to 2.01"}, "to_the_nearest_other_copy_Å": "3.61 to 4.22", "mean_bader_charge_e": -0.76, "work_function_eV": 5.79, "largest_move_of_a_slab_atom_Å": 0.47, "the_last_copy's_wavenumbers_cm-1": "343 460 503", "structure_Å": "N 1.05 4.42 1.06; N 1.05 9.88 1.06; N 9.15 6.68 1.10; N 9.15 1.22 1.10; N 4.38 7.00 1.01; N 4.38 1.54 1.01"}}, {"copies": 8, "per_nm²": 6.7, "each_further_copy_eV": {"rev-vdW-DF2": -0.14, "r²SCAN+rVV10": -0.19, "optB88-vdW": -0.11, "RPBE": 0.25, "range": "0.44 eV, 255% of their mean size (0.08 eV without RPBE)", "signs": "differ, but only by RPBE's"}, "mean_of_all_copies_eV": {"rev-vdW-DF2": -0.21, "r²SCAN+rVV10": -0.28, "optB88-vdW": -0.17, "RPBE": 0.19}, "in_rev-vdW-DF2": {"copies_by_their_bonds": {"N to 3 Ir": 8}, "bonds_to_the_slab_Å": {"N–Ir": "1.95 to 1.99"}, "to_the_nearest_other_copy_Å": "3.50", "mean_bader_charge_e": -0.76, "work_function_eV": 5.8, "largest_move_of_a_slab_atom_Å": 0.38, "the_last_copy's_wavenumbers_cm-1": "400 500 520", "structure_Å": "N 4.36 1.00 1.10; N 1.09 9.18 1.10; N 9.82 6.45 1.10; N 6.55 3.72 1.10; N 4.36 6.45 1.10; N 1.09 3.72 1.10; N 9.82 1.00 1.10; N 6.55 9.18 1.10"}}, {"copies": 10, "per_nm²": 8.4, "mean_of_all_copies_eV": {"rev-vdW-DF2": -0.02, "r²SCAN+rVV10": -0.1, "optB88-vdW": 0.01, "RPBE": 0.39}, "in_rev-vdW-DF2": {"copies_by_their_bonds": {"N to 3 Ir": 10}, "bonds_to_the_slab_Å": {"N–Ir": "1.90 to 2.01"}, "to_the_nearest_other_copy_Å": "2.80 to 3.33", "mean_bader_charge_e": -0.76, "work_function_eV": 5.8, "largest_move_of_a_slab_atom_Å": 1.42, "the_last_copy's_wavenumbers_cm-1": "435 502 547", "structure_Å": "N 0.84 6.48 1.10; N 8.36 1.18 1.15; N 6.22 6.46 1.19; N 3.49 4.33 1.03; N 5.48 1.15 1.16; N 1.44 1.79 1.16; N 0.12 9.74 1.14; N 4.11 9.08 1.22; N 7.06 9.13 1.30; N 8.98 4.45 1.08"}}, {"copies": 12, "per_nm²": 10.1, "mean_of_all_copies_eV": {"rev-vdW-DF2": 0.11, "r²SCAN+rVV10": 0.02, "optB88-vdW": 0.14, "RPBE": 0.53}, "in_rev-vdW-DF2": {"copies_by_their_bonds": {"N to 3 Ir": 12}, "bonds_to_the_slab_Å": {"N–Ir": "1.89 to 2.10"}, "to_the_nearest_other_copy_Å": "2.65 to 3.18", "mean_bader_charge_e": -0.73, "work_function_eV": 5.87, "largest_move_of_a_slab_atom_Å": 1.54, "the_last_copy's_wavenumbers_cm-1": "458 490 575", "structure_Å": "N 5.47 9.24 1.37; N 4.01 0.85 1.34; N 4.09 6.52 1.16; N -0.04 7.11 1.06; N 6.85 0.81 1.35; N 9.61 0.73 1.38; N 8.18 7.12 1.04; N 0.04 3.78 1.02; N 8.24 3.80 1.08; N 5.49 3.86 1.00; N 2.69 3.86 0.95; N 1.39 9.96 1.20"}}, {"copies": 14, "per_nm²": 11.8, "mean_of_all_copies_eV": {"rev-vdW-DF2": 0.23, "r²SCAN+rVV10": 0.14, "optB88-vdW": 0.27, "RPBE": 0.66}, "in_rev-vdW-DF2": {"copies_by_their_bonds": {"N to 3 Ir": 14}, "bonds_to_the_slab_Å": {"N–Ir": "1.90 to 2.03"}, "to_the_nearest_other_copy_Å": "2.49 to 2.79", "mean_bader_charge_e": -0.71, "work_function_eV": 6.06, "largest_move_of_a_slab_atom_Å": 1.51, "the_last_copy's_wavenumbers_cm-1": "482 524 601", "structure_Å": "N 4.38 2.68 1.03; N 9.76 5.41 1.29; N 9.68 0.08 1.18; N 1.68 9.58 1.27; N 4.29 0.01 1.04; N 1.69 6.82 1.26; N 4.37 5.42 1.06; N 7.40 3.93 1.30; N 9.70 8.24 1.20; N 6.72 0.01 1.55; N 4.37 8.24 1.04; N 7.28 6.88 1.33; N 1.58 1.40 1.20; N 1.60 4.06 1.18"}}, {"copies": 16, "per_nm²": 13.4, "mean_of_all_copies_eV": {"rev-vdW-DF2": 0.31, "r²SCAN+rVV10": 0.21, "optB88-vdW": 0.36, "RPBE": 0.74}, "in_rev-vdW-DF2": {"copies_by_their_bonds": {"N to 3 Ir": 16}, "bonds_to_the_slab_Å": {"N–Ir": "1.91 to 2.00"}, "to_the_nearest_other_copy_Å": "2.73", "mean_bader_charge_e": -0.7, "work_function_eV": 6.28, "largest_move_of_a_slab_atom_Å": 1.45, "the_last_copy's_wavenumbers_cm-1": "360 584 643", "structure_Å": "N 1.75 4.09 1.34; N 1.75 6.82 1.34; N 7.21 4.09 1.33; N 7.21 6.82 1.34; N 1.75 1.36 1.34; N 1.75 9.55 1.34; N 7.21 1.36 1.34; N 7.21 9.55 1.34; N 9.77 5.46 1.15; N 4.31 0.00 1.15; N 9.77 8.18 1.15; N 9.76 2.73 1.15; N 9.76 10.91 1.15; N 4.31 2.73 1.15; N 4.31 5.46 1.15; N 4.31 8.19 1.15"}}], "denser_layers": "With 17 copies PET-MAD's relaxations left no such layer: two copies came within bonding distance (32 starts). DFT didn't try that count. So the last row is where the search ended, and a real layer may saturate before or after it.", "unevenness": "In rev-vdW-DF2 these counts lie above patches of a thinner and a denser layer: 4 (0.19 eV a cell). Either the copies gather into islands, or the denser layer rebuilds the face, or the cell or the search missed a lower arrangement.", "whether_the_methods_agree_on_further_copies": {"margin_eV": 0.05, "on_each_member's_sign": {"agree": 0, "disagree": 3, "too_close_to_tell": 1}, "on_each_pair's_order": {"agree": 3, "disagree": 0, "too_close_to_tell": 3}}, "at_equilibrium": {"about": "Which of these counts, or none, has the lowest free energy under 10 Pa of N2 as an ideal gas. Every copy is given the last one's harmonic vibrations, or the nearest row's where that copy isn't bound as most are, with modes under 50 cm⁻¹ raised to that. The entropy of their arrangement is left out, so it's rough, and it says nothing of how fast the layer forms, or of whether it reacts instead.", "°C": [200, 300, 400], "copies": {"rev-vdW-DF2": [0, 0, 0], "r²SCAN+rVV10": [0, 0, 0], "optB88-vdW": [0, 0, 0], "RPBE": [0, 0, 0]}, "the_next_lowest_in_rev-vdW-DF2": ["1, at +0.33 eV a cell", "1, at +0.45 eV a cell", "1, at +0.56 eV a cell"]}, "doubts": ["Some of these results are doubtful; see the notes after them."], "notes_on_the_results": {"doubts": ["With 10, 12, 14, 16 in the cell, atoms of the slab move by up to 1.5 Å, which the listed structures don't show. So those energies include a lifting of atoms or a rebuilding of the face, which wasn't searched for itself. They can lie several eV a cell above the lowest, so no further copy's energy is listed between such a row and the next."]}, "run_times": ["a search for a fragment's layers with the learned potential PET-MAD (98 atoms): 2,705 s on 16 vCPUs (AMD EPYC).", "anneals by molecular dynamics, and relaxations with a learned potential, and not DFT, 8 runs (81 to 96 atoms): 95 to 130 s each on one shared H100.", "relaxations with a learned potential, and not DFT, 8 runs (81 to 96 atoms): 1 to 3 s each on one shared H100.", "rev-vdW-DF2 relaxation of a slab in our DFT code, 30 runs (80 to 96 atoms): 58 to 527 s each on 16 vCPUs (AMD EPYC, Intel Xeon).", "rev-vdW-DF2 single point on a slab in our DFT code, with a search for lower electronic states, 10 runs (80 to 96 atoms): 42 to 1,608 s each on 16 vCPUs (AMD EPYC, Intel Xeon).", "r²SCAN+rVV10 single point on a slab in our DFT code, with a search for lower electronic states, 9 runs (80 to 96 atoms): 151 to 557 s each on 16 vCPUs (AMD EPYC, Intel Xeon).", "optB88-vdW single point on a slab in our DFT code, with a search for lower electronic states, 9 runs (80 to 96 atoms): 67 to 214 s each on 16 vCPUs (AMD EPYC, Intel Xeon).", "RPBE single point on a slab in our DFT code, with a search for lower electronic states, 9 runs (80 to 96 atoms): 41 to 143 s each on 16 vCPUs (AMD EPYC, Intel Xeon).", "rev-vdW-DF2 force constants of an adsorbate by finite differences in our DFT code, 8 runs (81 to 96 atoms): 116 to 235 s each on 16 vCPUs (AMD EPYC, Intel Xeon)."]}